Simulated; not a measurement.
{"formula": "Ni2SnS3", "space_group": "P-3m1", "property": "magnetic ground state among collinear orders", "method": {"name": "r²SCAN", "program": "dft", "known_error": "On metals of V to Ni other than oxides and halides in our tests, it told rightly whether a magnet has a net moment or is an antiferromagnet in 82 of 96, made strong magnets' net moments 14% too large on average, and gave moments to 13 of 22 that have no magnetic order. Its competing phases and elements may have used any of our builds. Put on one zero, their energies agreed within 0.13 meV per atom in nine of ten, but about one magnetic run in fifty ended in another state."}, "notes": ["The moments are spins alone, and a site's is that within a sphere whose radius is about 0.4 of its atom's shortest bond.", "A label such as Ni1 counts that element's sites, in the structure's order.", "The values with spin–orbit coupling rest on a further run, with no atom moved and the spins started along c. All the others leave it out.", "Plain r²SCAN's moments in the antiferromagnetic metals that we tested were about right where the measured ones are large, but 1 to 2 μB too high where those are about 2 μB or less. Plain r²SCAN also gives moments, small or large, to many metals that have no magnetic order.", "Without a U, r²SCAN can turn an insulating sulfide or selenide with moments into a metal, as r²SCAN did GaV₄S₈ in our tests, though most such metals had no gap in HSE06 either."], "caution": "Some of these results are doubtful; see the notes after them.", "structure": {"cell": {"a": 6.888, "c": 5.086}, "sites": [["Ni", "1a", 0, 0, 0], ["Ni", "3e", 0.5, 0, 0], ["Sn", "2d", "1/3", "2/3", 0.3883], ["S", "6i", 0.1769, 0.8231, 0.779]], "relaxed_in": "r²SCAN", "starting_structure": "a calculated one from the Alexandria database"}, "values": {"magnetic_order": "antiferromagnetic", "kind_of_order_is_decided_in_this_method": true, "net_moment_μB_per_formula_unit": 0.0, "site_moments_μB": {"Ni1": [1.26, -1.26], "Ni2": [0.07, -0.07, 0.0], "S": [0.04, -0.04]}, "with_spin_orbit": {"sizes_of_spin_moments_μB": {"Ni": {"from": 0.0, "to": 1.26}}}, "without_it_on_the_same_k_points": {"sizes_of_spin_moments_μB": {"Ni": {"from": 0.0, "to": 1.26}}}, "list_of_orders": [{"order": "the ground state's order (spins opposed in all of the Ni1–Ni1 pairs at 5.07 Å and 2/3 at 6.89 Å)", "energy_meV_per_magnetic_atom": -7.0}, {"order": "spins opposed in none of the Ni1–Ni1 pairs at 5.07 Å and 2/3 at 6.89 Å", "energy_meV_per_magnetic_atom": -3.4}, {"order": "parallel spins", "energy_meV_per_magnetic_atom": 0}, {"order": "spins opposed in all of the Ni1–Ni1 pairs at 5.07 Å and none at 6.89 Å", "energy_meV_per_magnetic_atom": 4.1}]}, "ground_state": {"method": "r²SCAN", "program": "dft", "energy_above_hull_meV_per_atom": 59}, "notes_on_the_results": {"notes": ["By their coarse meshes of k-points, the list's energies can be several meV off.", "Spins are opposed in all of the Ni1–Ni1 pairs at 5.09 Å and in 2/3 at 6.89 Å. The spins form alternating (011) layers, 3.9 Å apart.", "This is the lowest state found from 14 collinear starts. The list's distances and energies, per magnetic atom, are from rougher runs with fewer k-points, on the structure relaxed from parallel spins. With the two compared states relaxed and with the full k-points, this state lies 6.7 meV per magnetic atom below parallel spins. The list leaves out the state without moments, which lies at +455. The atoms that count as magnetic here are 1/4 of the Ni.", "By our own fit to the orders' energies, the couplings compete. So a non-collinear order, which this search leaves out, is likely to be lower."]}}